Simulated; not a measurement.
{"formula": "Li5MoO5", "space_group": "C2/m", "property": "orbital make-up of the electronic states", "method": {"name": "r²SCAN+U (U = 2.7 eV on Mo), with Löwdin's projections of the states", "program": "our DFT code", "known_error": "In our tests on eleven compounds of Cr to Ni, VASP's U, which acts on other orbitals than our DFT code's, gave the d states 1 to 9 points more of the valence edge, in one made the lowest empty state another band's, and moved the d states' centre up by up to 0.4 eV and the anion's p down by up to 0.6 in the five where those were compared, while another choice of orbitals often changes a share by 10 to 60% of itself."}, "notes": ["Our DFT code projects the states on free atoms' orbitals, made orthogonal by Löwdin's method, and our own script averages over energy, so counts and shares are approximate.", "A shell's centre is the mean energy of the middle 80% of its filled states, over all its element's atoms, and its marks are the means around their 10% and 90% points. Its count includes its share of the bonds, so a formally empty shell has one too.", "What a shell has below the lowest energy that is counted, as in the 2s bands of N, O and F, is left out, so its count can be short.", "Energies are from the valence-band top, and states are counted down to −12 eV. A shell may have gaps between its marks, so its centre is a mean and needn't be a level. Weight in a distant band can pull a mark far out, and the centre too.", "The U lowers the filled states of the shell that it acts on and raises the empty ones, so these figures depend on its size.", "The shares of the highest filled and the lowest empty state are means over any states that are degenerate with them. Those within 0.3 eV can differ, since a flatter band nearby can outweigh that state.", "The rest of the states lies in shells that aren't named, such as most elements' outer s, or in no orbital, as between the atoms. Most metals' empty p shells aren't projected on, so their neighbours' counts and shares take in part of that weight.", "The remaining notes are on the crystal's structure and ground state.", "The gap in r²SCAN+U may be too narrow, but a U on Mo or W can also open a gap in a crystal that is really a metal.", "r²SCAN+U can choose the wrong magnetic order, or give one to a crystal that really has none.", "A U can give moments to a compound with one d electron that really has none, as it does the metal SrVO₃, and VO₂, whose ions really pair."], "caution": "The crystal's structure or ground state is in some doubt; see the notes after the results.", "structure": {"cell": {"a": 9.67, "b": 4.002, "c": 5.769, "beta": 110.9}, "sites": [["Li", "2a", 0, 0, 0], ["Li", "4i", 0.2892, 0, 0.1659], ["Li", "4i", 0.3148, 0, 0.6341], ["Mo", "2c", 0, 0, 0.5], ["O", "2d", 0, 0.5, 0.5], ["O", "4i", 0.1455, 0, 0.3217], ["O", "4i", 0.1575, 0, 0.8127]], "relaxed_in": "r²SCAN+U (U = 2.7 eV on Mo)", "starting_structure": "a calculated one from the Alexandria database"}, "values": {"filled_shells": {"Mo 4d": {"electrons_per_atom": 3.5, "centre_eV": -4.97, "lower_mark_eV": -6.3, "upper_mark_eV": -0.7}, "O 2p": {"electrons_per_atom": 5.2, "centre_eV": -3.49, "lower_mark_eV": -5.7, "upper_mark_eV": -2.0}}, "shares_within_0.3_eV_of_the_valence_band_top_percent": {"Mo 4d": 48, "O 2p": 46, "the rest": 6}, "shares_within_0.3_eV_of_the_conduction_band_bottom_percent": {"Mo 4d": 69, "O 2p": 26, "the rest": 5}, "shares_of_the_highest_filled_state_percent": {"Mo 4d": 48, "O 2p": 46, "the rest": 6}, "shares_of_the_lowest_empty_state_percent": {"Mo 4d": 71, "O 2p": 24, "the rest": 4}}, "ground_state": {"method": "r²SCAN+U", "program": "our DFT code", "energy_above_hull_meV_per_atom": 7, "magnetic_order": "antiferromagnetic"}, "notes_on_the_results": {"notes": ["The remaining notes are on the crystal's structure and ground state.", "Against the structure on which the magnetic orders were first compared, the lowest one's relaxation strains the crystal by up to 2.1% and shifts atoms by up to 0.06 Å.", "The electrons with a U may settle in several states, and this is the lowest that a search found in this cell."]}, "run_times": {"this_property": ["Our DFT code, r²SCAN+U single point with density of states (22 atoms, 100 k-points, 1,056-point k-mesh for the density of states, spin-polarised): 88 s on 16 vCPUs (Intel Xeon)."]}}